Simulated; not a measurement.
{"formula": "Ba3InN", "space_group": "C2/m", "property": "magnetic moments under pressure", "method": {"name": "r²SCAN+rVV10, from cells of slightly less and more volume with the shape and atoms relaxed, at 0 K", "program": "dft", "known_error": "In our tests of r²SCAN on three strongly magnetic metals, the net moment's fall with pressure was within 12% of the measured one in two of them, but three times too small in YFe₂, and in 29 crystals whose d ln m/d ln V was 1 or more, another meta-GGA found no magnetic order in half, and typically differed by a factor of two in the rest."}, "notes": ["The remaining notes are on the crystal's structure and ground state.", "r²SCAN+rVV10 can give a metal moments that are too large, or that the real one lacks, and can choose the wrong order."], "structure": {"cell": {"a": 13.318, "b": 7.867, "c": 6.749, "beta": 95.15}, "sites": [["Ba", "4i", 0.1553, 0, 0.2802], ["Ba", "8j", 0.0797, 0.2311, 0.765], ["In", "4i", 0.339, 0, 0.7483], ["N", "2a", 0, 0, 0], ["N", "2c", 0, 0, 0.5]], "relaxed_in": "r²SCAN+rVV10", "starting_structure": "a calculated one from the Alexandria database"}, "values": {"log_moment_slope_with_log_volume": 0.22, "hydrostatic_bulk_modulus_GPa": 20.7}, "ground_state": {"method": "r²SCAN+rVV10", "program": "dft", "energy_above_hull_meV_per_atom": 0, "magnetic_order": "antiferromagnetic"}, "notes_on_the_results": {"notes": ["With 2% less and more volume (steps of 0.02 in ln V), and the shape and atoms relaxed, in the same magnetic order, the pressure changes by +0.43 and −0.40 GPa, which is a bulk modulus of 20.7 GPa. Each 1% of volume changes a by 0.42%, b by 0.31% and c by 0.30%, and the angles too.", "The integral of the spin density's size, which is 0.28 μB per atom, changes by −0.38% when squeezed and by +0.49% when stretched, so d ln m/d ln V is 0.22."]}, "run_times": {"this_property": ["r²SCAN+rVV10 relaxation in a fixed cell, 9 runs (20 atoms, 160 k-points, spin-polarised): from 2.2 min (1 step) to 5.3 min (4 steps) on 16 vCPUs (AMD EPYC), summing to 32 min."]}}